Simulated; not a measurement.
{"material": "amorphous SiO₂/largely crystalline HfO₂ with an oxide layer of 75% Li and 25% Al", "family": "dipole layers between amorphous silica and largely crystalline hafnia", "design": {"dopant": "Al", "codopant": "Li", "share": 75}, "added_cations_1e14_per_cm2": {"Al": 1.81, "Li": 5.44}, "method": "Learned potentials made this structure. NEP89 quenched the two films, and PET-MAD relaxed them, and then, with every mass set to 25 u, melted the middle of the stack at 5000 K, held it at 3200 K for 4.5 ps, cooled it to 1400 K in 9 ps and then to 100 K, and relaxed it. r²SCAN at 500 eV (PAW, Γ point, dipole correction) then relaxed it for up to 12 steps, towards 0.12 eV/Å. Atoms tagged 0 stayed where the potentials put them, and those tagged 2 moved as one body. The undoped stacks' and crystalline oxides' values were calculated beforehand in the DFT code, with the same PAW files. A threshold shift is the vacuum step of a blank, which is the same stack with a layer of HfO₂, less this stack's.", "check_against_measurements": "This method missed its check: for six elements, differences between mean shifts were 0.32 V off, where 0.25 was allowed and predicting no change gives 0.44. That supports a large change's direction, and not its size. The other quantities are unchecked. Measured with Al alone, in other stacks: +40 mV for each 10¹⁴/cm² (Suarez-Segovia et al., IEEE Electron Device Letters), and +0.12 V for 0.56 nm of its oxide (Zheng et al., IEEE Transactions on Electron Devices, 2022). No measured shift was compared for Li.", "limits": "There is no silicon channel, gate metal or fixed charge, and the layer was put at the interface by hand. The potentials have no explicit long-range electrostatics. PET-MAD's energies favour large dipoles more than r²SCAN's do, so it probably exaggerates differences between layers. The slab's free faces can set its gap. The melt's height is fixed by an assumed volume for each oxide, which the added thickness mostly repeats.", "note": "This is one small glass. Its step scatters from glass to glass by 0.6 to 1.2 V, depending on the layer, so only the mean of many is a prediction. A state's shares are as the DFT code divides it among the atoms, and another division would give other shares.", "zero_of_the_shifts": "The blank only adds HfO₂ to HfO₂, which should shift nothing, yet its vacuum step lies 0.26 ± 0.05 V from that of the stack with no layer, for an unknown cause. So the zero of these shifts is unsure by about that much, and those from the blank were mostly more negative than the measured ones.", "threshold_shift_of_all_cells_V": {"mean": -0.633, "standard_error": 0.081, "cells": 126, "mean_from_the_stack_with_no_layer": -0.372}, "r2SCAN": {"vacuum_step_hafnia_less_silica_eV": -1.252, "slab_gap_eV": 4.294, "highest_filled_state_shares": {"O": 0.93, "Si": 0.04, "Hf": 0.0, "Li": 0.02, "Al": 0.0}, "lowest_empty_state_shares": {"O": 0.4, "Si": 0.0, "Hf": 0.6, "Li": 0.0, "Al": 0.0}, "threshold_shift_V": -0.675, "largest_force_left_eV_per_angstrom": 0.059, "dopants": {"Al": {"effective_coordination_number": 3.92, "oxygen_bond_angstrom": 1.76, "share_of_its_oxygens_on_Si": 0.62, "share_of_its_oxygens_on_Hf": 0.38}, "Li": {"effective_coordination_number": 3.12, "oxygen_bond_angstrom": 1.989, "share_of_its_oxygens_on_Si": 0.61, "share_of_its_oxygens_on_Hf": 0.44}}, "Si_O_Si_bridges": 45, "oxygens_on_one_Si": 7, "O_O_bonds": 0}, "structure_from_the_learned_potentials": {"cell_angstrom": [10.5, 10.5, 28.0], "elements": "O O O O Si O O Si Si Si O O Si O O O O Si Si O O O O O Si Si O Si O O O O O Si Si Si O Si Si Si Si O O O O O O Si O O O O O O O O O O Si Si Si O O Si O O Si O O O Si O O O O O Hf O O Hf O O O O Hf O O O O O O O Hf O Hf O Hf O O Hf O O Hf Hf Hf Hf O Hf Hf O O Hf O O Hf O O O O O O Hf Hf O Hf O O O O O Hf Hf Hf O O Hf O Hf O O Hf O O O Li O O O O O Li Li Li Al O Al Li Li", "tags": "10110100000110001001000101100101011111111000110110010101111011101001000121111222212212211111221112221112111221121212212121112112121222221221122211111111111111", "positions_angstrom": [[1.397, 6.425, 10.908], [8.428, 9.501, 7.557], [1.368, 2.434, 9.611], [5.516, 3.961, 12.616], [6.46, 1.243, 6.081], [8.676, 10.469, 13.085], [7.334, 5.438, 5.798], [0.918, 10.482, 6.595], [5.293, 10.36, 8.326], [8.407, 6.592, 6.256], [3.147, 2.494, 6.164], [9.226, 5.175, 12.538], [7.406, 0.32, 12.149], [2.041, 4.934, 6.134], [6.105, 4.55, 8.047], [6.341, 0.931, 7.673], [5.049, 10.252, 9.937], [0.314, 2.493, 8.408], [7.405, 8.448, 8.253], [1.874, 9.336, 10.352], [0.814, 1.424, 7.317], [8.409, 8.034, 5.426], [5.873, 8.886, 7.864], [4.993, 5.621, 9.924], [0.693, 5.272, 7.002], [4.93, 9.39, 11.33], [6.613, 1.737, 12.39], [3.574, 0.929, 6.209], [9.287, 2.164, 8.801], [5.254, 2.978, 10.18], [3.861, 0.274, 7.685], [3.591, 9.708, 12.187], [2.281, 0.068, 5.697], [0.585, 9.267, 9.362], [4.388, 4.29, 13.725], [1.949, 4.238, 13.276], [7.17, 6.119, 11.339], [0.372, 6.423, 9.707], [9.262, 1.255, 10.158], [8.454, 5.124, 11.157], [2.01, 9.966, 11.856], [7.872, 6.982, 7.748], [10.147, 10.115, 5.646], [5.003, 0.852, 5.411], [6.262, 9.685, 12.206], [10.216, 7.929, 9.566], [0.218, 3.897, 7.666], [6.273, 3.069, 11.514], [1.865, 1.09, 11.875], [9.927, 5.966, 6.231], [1.153, 6.205, 8.229], [4.889, 7.761, 11.126], [7.592, 0.254, 5.42], [0.922, 9.334, 12.892], [3.555, 4.084, 8.174], [7.871, 0.605, 10.594], [3.352, 5.336, 13.0], [7.669, 3.684, 10.945], [1.156, 2.372, 11.212], [6.264, 4.364, 6.416], [6.051, 6.833, 10.437], [10.219, 0.016, 9.85], [9.523, 5.462, 9.96], [4.898, 4.13, 9.088], [10.016, 2.1, 11.385], [6.743, 2.852, 5.966], [3.355, 4.049, 6.549], [1.788, 3.759, 11.703], [0.94, 9.397, 7.799], [4.732, 4.597, 5.86], [8.635, 9.6, 5.948], [7.043, 8.004, 9.785], [4.544, 9.605, 20.774], [8.306, 2.55, 16.964], [0.295, 6.017, 16.815], [5.857, 7.938, 18.825], [9.562, 4.348, 17.161], [7.313, 0.858, 22.534], [2.015, 9.603, 20.568], [0.773, 2.605, 22.156], [7.312, 7.861, 22.545], [0.664, 0.714, 18.258], [7.312, 4.354, 22.54], [4.869, 4.359, 22.582], [4.46, 0.846, 17.359], [4.869, 7.853, 22.585], [4.548, 2.607, 20.769], [8.397, 7.852, 18.882], [8.41, 0.863, 18.912], [8.372, 4.38, 18.879], [3.142, 4.384, 18.792], [5.875, 0.821, 18.786], [6.018, 2.606, 22.162], [9.791, 9.604, 20.777], [4.48, 4.354, 17.097], [9.924, 8.224, 15.026], [6.986, 2.583, 18.477], [4.871, 0.858, 22.585], [7.264, 6.114, 20.584], [6.016, 9.605, 22.166], [0.623, 4.378, 18.689], [3.126, 7.834, 18.934], [9.599, 1.001, 16.974], [0.767, 6.106, 22.158], [1.74, 2.666, 18.39], [1.857, 9.619, 18.502], [0.358, 2.75, 16.816], [3.43, 7.855, 21.053], [6.012, 6.106, 22.166], [0.6, 3.21, 13.81], [3.117, 9.621, 16.951], [8.677, 7.857, 21.067], [5.872, 4.362, 18.592], [7.262, 9.607, 20.58], [6.963, 6.166, 18.509], [4.547, 6.107, 20.766], [10.125, 4.359, 22.587], [1.06, 5.557, 13.886], [2.066, 7.859, 22.532], [5.556, 2.518, 16.937], [9.793, 6.109, 20.772], [1.714, 6.088, 18.383], [7.137, 9.626, 18.46], [3.159, 0.883, 18.936], [3.433, 4.357, 21.05], [5.634, 9.61, 16.918], [3.071, 2.532, 16.886], [2.019, 2.608, 20.568], [8.185, 6.185, 16.904], [2.066, 4.352, 22.525], [4.456, 7.915, 17.384], [3.434, 0.856, 21.051], [8.68, 4.358, 21.065], [10.126, 0.857, 22.585], [9.795, 2.609, 20.773], [0.771, 9.603, 22.158], [8.603, 9.647, 16.984], [8.683, 0.857, 21.062], [2.066, 0.853, 22.522], [3.015, 6.207, 16.832], [9.512, 7.736, 16.903], [2.017, 6.112, 20.572], [10.124, 7.854, 22.589], [7.268, 2.611, 20.579], [1.609, 6.374, 15.462], [8.944, 4.449, 15.232], [5.528, 6.244, 16.999], [5.128, 4.605, 15.106], [10.296, 0.569, 15.128], [3.109, 3.263, 14.066], [7.141, 5.174, 15.327], [9.893, 1.756, 13.55], [1.598, 2.36, 15.268], [10.021, 4.626, 13.941], [0.642, 8.076, 18.145], [10.048, 9.678, 14.045], [0.803, 7.002, 12.568], [3.233, 6.162, 11.198]]}, "structure_after_r2SCAN": {"cell_angstrom": [10.5, 10.5, 28.0], "elements": "O O O O Si O O Si Si Si O O Si O O O O Si Si O O O O O Si Si O Si O O O O O Si Si Si O Si Si Si Si O O O O O O Si O O O O O O O O O O Si Si Si O O Si O O Si O O O Si O O O O O Hf O O Hf O O O O Hf O O O O O O O Hf O Hf O Hf O O Hf O O Hf Hf Hf Hf O Hf Hf O O Hf O O Hf O O O O O O Hf Hf O Hf O O O O O Hf Hf Hf O O Hf O Hf O O Hf O O O Li O O O O O Li Li Li Al O Al Li Li", "tags": "10110100000110001001000101100101011111111000110110010101111011101001000121111222212212211111221112221112111221121212212121112112121222221221122211111111111111", "positions_angstrom": [[1.407, 6.49, 10.883], [8.428, 9.501, 7.557], [1.385, 2.451, 9.59], [5.564, 4.075, 12.601], [6.46, 1.243, 6.081], [8.672, 10.607, 13.074], [7.334, 5.438, 5.798], [0.918, 10.482, 6.595], [5.293, 10.36, 8.326], [8.407, 6.592, 6.256], [3.147, 2.494, 6.164], [9.257, 5.27, 12.462], [7.391, 0.404, 12.151], [2.041, 4.934, 6.134], [6.105, 4.55, 8.047], [6.341, 0.931, 7.673], [5.066, 10.276, 9.938], [0.314, 2.493, 8.408], [7.405, 8.448, 8.253], [1.893, 9.414, 10.34], [0.814, 1.424, 7.317], [8.409, 8.034, 5.426], [5.873, 8.886, 7.864], [4.991, 5.656, 9.889], [0.693, 5.272, 7.002], [4.954, 9.423, 11.331], [6.571, 1.799, 12.4], [3.574, 0.929, 6.209], [9.287, 2.164, 8.801], [5.251, 3.006, 10.199], [3.861, 0.274, 7.685], [3.615, 9.753, 12.186], [2.281, 0.068, 5.697], [0.589, 9.303, 9.369], [4.418, 4.529, 13.643], [1.989, 4.443, 13.172], [7.169, 6.131, 11.301], [0.374, 6.453, 9.692], [9.274, 1.29, 10.177], [8.466, 5.157, 11.107], [2.051, 10.072, 11.831], [7.872, 6.982, 7.748], [10.147, 10.115, 5.646], [5.003, 0.852, 5.411], [6.277, 9.734, 12.217], [10.225, 7.962, 9.57], [0.218, 3.897, 7.666], [6.278, 3.134, 11.517], [1.956, 1.195, 11.851], [9.927, 5.966, 6.231], [1.153, 6.205, 8.229], [4.908, 7.796, 11.12], [7.592, 0.254, 5.42], [0.942, 9.48, 12.863], [3.555, 4.084, 8.174], [7.86, 0.686, 10.602], [3.397, 5.515, 12.827], [7.691, 3.706, 10.936], [1.196, 2.452, 11.192], [6.264, 4.364, 6.416], [6.052, 6.857, 10.413], [10.199, 0.028, 9.873], [9.526, 5.484, 9.902], [4.898, 4.13, 9.088], [10.06, 2.147, 11.383], [6.743, 2.852, 5.966], [3.355, 4.049, 6.549], [1.832, 3.852, 11.633], [0.94, 9.397, 7.799], [4.732, 4.597, 5.86], [8.635, 9.6, 5.948], [7.058, 8.034, 9.79], [4.527, 9.997, 20.672], [8.31, 2.911, 16.867], [0.301, 6.375, 16.747], [5.849, 8.325, 18.712], [9.57, 4.706, 17.093], [7.296, 1.251, 22.431], [1.998, 9.995, 20.465], [0.756, 2.997, 22.054], [7.296, 8.253, 22.443], [0.66, 1.075, 18.162], [7.296, 4.746, 22.438], [4.853, 4.751, 22.48], [4.467, 1.223, 17.257], [4.852, 8.245, 22.482], [4.532, 2.999, 20.666], [8.387, 8.228, 18.792], [8.406, 1.245, 18.808], [8.361, 4.756, 18.791], [3.141, 4.778, 18.686], [5.868, 1.204, 18.687], [6.001, 2.998, 22.06], [9.774, 9.997, 20.674], [4.484, 4.733, 17.001], [9.95, 8.482, 14.982], [6.984, 2.96, 18.372], [4.854, 1.25, 22.482], [7.247, 6.506, 20.482], [6.0, 9.997, 22.063], [0.627, 4.746, 18.609], [3.137, 8.222, 18.827], [9.601, 1.354, 16.881], [0.751, 6.498, 22.056], [1.738, 3.037, 18.294], [1.866, 9.995, 18.401], [0.362, 3.105, 16.727], [3.413, 8.247, 20.951], [5.996, 6.498, 22.063], [0.642, 3.438, 13.754], [3.116, 10.01, 16.846], [8.66, 8.249, 20.965], [5.861, 4.741, 18.496], [7.246, 9.999, 20.478], [6.947, 6.543, 18.408], [4.53, 6.5, 20.663], [10.108, 4.751, 22.485], [1.127, 5.784, 13.785], [2.049, 8.251, 22.429], [5.559, 2.9, 16.839], [9.776, 6.501, 20.67], [1.725, 6.467, 18.28], [7.127, 10.006, 18.352], [3.159, 1.264, 18.834], [3.416, 4.749, 20.948], [5.645, 10.0, 16.815], [3.069, 2.917, 16.794], [2.003, 3.0, 20.465], [8.183, 6.542, 16.819], [2.049, 4.744, 22.422], [4.46, 8.304, 17.266], [3.418, 1.248, 20.949], [8.664, 4.75, 20.963], [10.109, 1.249, 22.483], [9.779, 3.001, 20.671], [0.754, 9.995, 22.055], [8.601, 10.005, 16.896], [8.666, 1.249, 20.96], [2.049, 1.246, 22.419], [3.007, 6.598, 16.717], [9.515, 8.084, 16.858], [2.0, 6.504, 20.47], [10.107, 8.246, 22.487], [7.251, 3.003, 20.476], [1.583, 6.721, 15.355], [8.991, 4.805, 15.164], [5.525, 6.623, 16.899], [5.13, 4.974, 15.002], [10.312, 0.846, 15.049], [3.147, 3.517, 14.019], [7.201, 5.57, 15.205], [9.91, 1.999, 13.499], [1.658, 2.677, 15.234], [10.085, 4.861, 13.883], [0.649, 8.45, 18.074], [10.078, 9.916, 14.007], [0.879, 7.241, 12.498], [3.259, 6.302, 11.068]]}, "run_times": ["melt and quench of 2 cells with the learned potential PET-MAD, 64 runs (158 atoms): 1,994 to 8,509 s each on 4 vCPUs (AMD EPYC, Intel Xeon).", "r²SCAN relaxation, 126 runs (158 atoms): 89 to 1,089 s each on 16 vCPUs (AMD EPYC, Intel Xeon).", "HSE06 single point, 4 runs (158 atoms): 384 to 628 s each on 16 vCPUs (AMD EPYC, Intel Xeon)."]}